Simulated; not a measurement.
{"formula": "Ba2GdSbO6", "space_group": "R-3", "property": "effective masses", "method": {"name": "r²SCAN without spin–orbit coupling or phonons, as the bare bands' conductivity masses, averaged over each edge's carriers at 300 K", "program": "The DFT code and BoltzTraP2 26.3.1", "known_error": "We have no test on magnets, whose masses depend strongly on the functional."}, "notes": ["A carrier's mass is the harmonic mean over directions.", "The distance to the next band is the least at one k-point, among the states within 0.1 eV of the edge.", "A density-of-states mass is that of one band with both spins which would hold as many carriers.", "Spin–orbit coupling on its heavy atoms can change the masses markedly.", "The moments are held in their order, which a real crystal may have lost at 300 K. Another order, even of nearly the same energy, can halve or double a heavy mass.", "Coordinates of k are in the reciprocal axes of the conventional cell.", "The remaining notes are on the crystal's structure and ground state.", "The gap in r²SCAN is typically 20 to 30% too narrow, by our tests.", "r²SCAN can choose the wrong magnetic order, or give one to a crystal that really has none."], "caution": "Some of these results are doubtful; see the notes after them.", "structure": {"cell": {"a": 6.009, "c": 14.685}, "sites": [["Ba", "6c", 0, 0, 0.2502], ["Gd", "3a", 0, 0, 0], ["Sb", "3b", 0, 0, 0.5], ["O", "18f", 0.0215, 0.4874, 0.2449]], "relaxed_in": "r²SCAN", "starting_structure": "a calculated one from the Alexandria database"}, "values": {"electron_mass_mₑ": 0.4, "electron_masses_by_direction_mₑ": {"in the ab plane": 0.41, "along c": 0.4}, "electron_density_of_states_mass_mₑ": 0.25, "effective_density_of_conduction_states_at_300_K_per_cm3": 3.1e+18, "conduction_bottom_at": "Γ", "distance_to_the_next_conduction_band_of_its_spin_eV": 0.64, "distance_to_the_conduction_bottom_of_the_other_spin_eV": 0.19, "hole_mass_mₑ": 2.2, "hole_masses_by_direction_mₑ": {"in the ab plane": 2.4, "along c": 2.0}, "hole_density_of_states_mass_mₑ": 6.0, "effective_density_of_valence_states_at_300_K_per_cm3": 3.7e+20, "valence_top_at": "zone-boundary point k = (0.5, 0, 0.5)", "distance_to_the_next_valence_band_of_its_spin_eV": 0.0, "distance_to_the_valence_top_of_the_other_spin_eV": 0.06}, "ground_state": {"method": "r²SCAN", "program": "dft", "energy_above_hull_meV_per_atom": 0, "magnetic_order": "ferromagnetic", "kind_of_order_is_decided_in_this_method": false}, "notes_on_the_results": {"notes": ["HSE06 puts the valence top at Γ, so the holes' masses may differ from these.", "The remaining notes are on the crystal's structure and ground state.", "The magnetic order is undecided, since the lowest states are too close to rank with confidence.", "The gap depends on the order: in r²SCAN and on the same k-points, another state, with opposed spins and no net moment, has a gap that is 0.11 eV wider."]}, "run_times": {"this_property": ["r²SCAN single point with band energies, 6 runs (10 atoms, 324 k-points, spin-polarised): from 14 s (bands at 60 k-points) to 28 s (bands at 294 k-points) on 16 vCPUs, summing to 1.9 min.", "BoltzTraP2, band interpolation and Boltzmann transport (10 atoms, 11 bands, 640 irreducible k-points): 49 s on 4 vCPUs (Intel Xeon).", "Together these used 34 vCPU-minutes."]}}